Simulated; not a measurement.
{"material": "ScP on Ge(001)", "family": "metallic compounds on silicon and germanium", "design": {"semiconductor": "Ge", "face": "(001)", "contact": "ScP"}, "name": "ScP on Ge(001)", "semiconductor": "Ge", "semiconductor_face": "(001)", "contact": "ScP", "contact_structure": "relaxed from COD 2310238", "contact_space_group": "Fm-3m", "spin": "none, so any magnetic order is left out", "terminating_element": null, "segregated_element": null, "method": "Periodic cells of alternating semiconductor and contact, each with two interfaces and its own orientation of the contact, which takes the strain. The learned potential PET-MAD chose each cell's endings and arrangement. Our DFT code then relaxed all but the semiconductor's middle in r²SCAN (PAW, 480 eV). A barrier joins r²SCAN's Fermi level to the bulk's HSE06 band edges through the electrostatic potential in that middle, with spin–orbit coupling in the valence edge. It and the interface energy are means of the cell's two interfaces. The interface energy is against the bulk semiconductor and the strained contact, whose strain energy is the learned potential's, at the chemical potentials given, which are in the middle of any range that is left free, and against the pure element for any added atoms. That with no reservoir has each cell at the potentials that favour it least, of those that the two crystals allow. A relaxation has settled once its forces are under 0.12 eV/Å and the next step promises under 0.03 eV, or once they are under 0.35 eV/Å and two steps have gained under 0.03 eV.", "check_against_measurements": {"summary": "This method failed its comparison with measurements on such contacts. Against published barriers of 12 compound contacts on Si and Ge, half of them sputtered nitrides and most with one reading, it was 0.30 eV off (root mean square). The difference between two contacts was 0.36 eV off, which is worse than the 0.26 eV of predicting none, and had the right sign in only 7 of 18 pairs that differ by 0.2 eV or more. Three of the nitrides, including the worst miss, had an amorphous layer at the interface, which the calculation lacks, but it fails without them too. SiGe and interface energies are unchecked. So these values are this method's, and aren't known to be a real contact's.", "properties": {}}, "known_limit": "In the comparison with measurements, six of the seven contacts on Ge whose electron barriers were calculated under 0.35 eV measure 0.49 to 0.60 eV. So a low calculated electron barrier on Ge, or a high one for holes, is probably not a real contact's.", "notes": ["every interface is clean and at 0 K; the search lets the outer 3 to 4 Å of each crystal mix, which for a reactive metal can take up most or all of the contact, as that may be only 11 Å thick", "the search is short and can miss the lowest arrangement, and the barriers have no image lowering or band bending", "the k-mesh is shifted to leave out the zone's centre, so states at a band's very edge aren't sampled; a negative barrier means that the Fermi level lies in the band, and its size is rough", "VASP supplied the band edges' small steps from the k-mesh to the true extrema, and the spin–orbit shift"], "caution": "Some of these results are doubtful; see the notes after them.", "electron_barrier_eV": 0.55, "hole_barrier_eV": 0.1, "hse06_band_gap_eV": 0.65, "interface_energy_J_per_m2": 0.99, "interface_energy_with_no_reservoir_J_per_m2": 1.92, "values_are": "means over the cells", "cells_without_a_result": 0, "barrier_standard_error_eV": 0.1, "barrier_standard_error_is": "from the difference between a cell's two interfaces", "chemical_potentials_against_the_elements_eV": {"Ge": 0.0, "Sc": -1.71, "P": -1.71}, "cells": [{"contact_face": "(110)", "contact_strains_percent": [6.7, 0.6], "area_angstrom2": 64.4, "formula": "Ge64P18Sc24", "electron_barrier_eV": 0.6, "hole_barrier_eV": 0.06, "interface_energy_J_per_m2": 0.92, "rough_electron_barriers_at_the_semiconductors_upper_and_lower_faces_from_the_field_in_its_middle_eV": [0.71, 0.48], "k_mesh": [6, 2, 1], "largest_force_eV_per_angstrom": 0.063, "relaxation_settled": true, "thickest_mixed_layer_angstrom": 1.9, "contact_atoms": 42, "contact_atoms_over_3.6_angstrom_from_the_semiconductors": 28, "structure_from_the_learned_potential": {"lattice_angstrom": [[4.013, 4.013, 0.0], [-8.027, 8.027, 0.0], [-4.328, 0.74, 35.922]], "species": ["Sc", "P", "Sc", "P", "Sc", "P", "Sc", "Sc", "Sc", "Ge", "Ge", "Ge", "Ge", "Sc", "Ge", "Ge", "Ge", "Ge", "Ge", "Ge", "Ge", "Ge", "Ge", "Ge", "Ge", "Ge", "Ge", "Ge", "Ge", "Ge", "Ge", "Ge", "Ge", "Ge", "Ge", "Ge", "Ge", "Ge", "Ge", "Ge", "Ge", "Ge", "Ge", "Ge", "Ge", "Ge", "Ge", "Ge", "Ge", "Ge", "Ge", "Ge", "Ge", "Ge", "Ge", "Ge", "Ge", "Ge", "Ge", "Ge", "Ge", "Ge", "Ge", "Ge", "Ge", "Ge", "Ge", "Ge", "Ge", "Ge", "Ge", "Ge", "Ge", "Ge", "Sc", "Sc", "P", "Sc", "P", "P", "Sc", "Sc", "P", "Sc", "P", "Sc", "Sc", "P", "Sc", "P", "Sc", "P", "Sc", "P", "Sc", "P", "Sc", "P", "Sc", "P", "Sc", "P", "Sc", "P", "Sc", "P"], "cartesian_positions_angstrom": [[2.698, 5.084, -14.376], [-4.673, 8.406, -14.365], [-2.693, 10.497, -14.338], [0.631, 3.17, -14.327], [0.074, 7.817, -14.231], [-1.966, 5.827, -14.225], [-6.007, 9.829, -12.706], [-3.383, 7.125, -12.434], [-0.614, 4.548, -12.439], [3.959, 3.916, -12.286], [-1.408, 9.192, -12.264], [1.618, 6.352, -12.188], [-3.77, 9.743, -11.226], [0.172, 7.864, -10.489], [-1.907, 5.968, -10.156], [1.235, 2.059, -10.101], [-1.365, 2.029, -9.887], [-5.817, 6.02, -9.861], [1.983, 3.978, -8.622], [-6.078, 8.157, -8.619], [-2.007, 7.918, -8.526], [-1.89, 4.08, -8.483], [3.982, 3.942, -7.146], [-4.066, 8.07, -7.151], [0.025, 8.007, -7.096], [0.087, 4.076, -7.058], [-0.002, 1.982, -5.717], [0.011, 6.043, -5.639], [-4.026, 6.042, -5.714], [-4.007, 10.03, -5.669], [-2.007, 10.033, -4.257], [2.007, 2.007, -4.257], [2.007, 6.02, -4.257], [-2.007, 6.02, -4.257], [-6.02, 8.027, -2.838], [2.007, 4.013, -2.838], [-2.007, 4.013, -2.838], [-2.007, 8.027, -2.838], [0.0, 8.027, -1.419], [-4.013, 8.027, -1.419], [4.013, 4.013, -1.419], [0.0, 4.013, -1.419], [-4.013, 6.02, 0.0], [-4.013, 10.033, 0.0], [0.0, 2.007, 0.0], [0.0, 6.02, 0.0], [2.007, 6.02, 1.419], [-2.007, 6.02, 1.419], [-2.007, 10.033, 1.419], [2.007, 2.007, 1.419], [-2.007, 4.013, 2.838], [-2.007, 8.027, 2.838], [-6.02, 8.027, 2.838], [2.007, 4.013, 2.838], [4.013, 4.013, 4.257], [0.0, 4.013, 4.257], [0.0, 8.027, 4.257], [-4.013, 8.027, 4.257], [-0.02, 2.009, 5.691], [-0.064, 6.023, 5.677], [-3.983, 6.018, 5.709], [-3.97, 10.029, 5.661], [2.048, 2.103, 7.059], [1.93, 5.962, 7.077], [-1.984, 10.052, 7.116], [-2.001, 6.119, 7.204], [-5.993, 8.115, 8.464], [-2.026, 3.949, 8.49], [1.991, 4.024, 8.606], [-2.106, 8.213, 8.801], [-0.026, 3.331, 9.915], [-0.05, 0.608, 9.956], [-3.875, 3.966, 10.135], [-6.391, 6.647, 10.461], [-1.79, 5.973, 10.495], [-4.305, 8.604, 10.669], [-0.296, 4.447, 12.059], [-2.407, 2.558, 12.301], [-2.945, 7.257, 12.391], [-5.629, 9.901, 12.388], [-4.93, 5.301, 12.403], [-7.628, 7.843, 12.575], [-1.032, 1.241, 14.14], [1.045, 3.182, 14.121], [-3.64, 3.848, 14.148], [-1.663, 5.859, 14.183], [-4.315, 8.577, 14.251], [-6.277, 6.527, 14.283], [-4.96, 5.184, 16.085], [-0.299, 4.531, 16.004], [-7.667, 7.895, 16.086], [-2.955, 7.197, 16.06], [-2.312, 2.533, 16.046], [-5.663, 9.901, 16.07], [-4.313, 8.554, 17.928], [-3.642, 3.864, 17.914], [1.046, 3.191, 17.898], [-6.319, 6.544, 17.91], [-1.63, 5.871, 17.895], [-0.968, 1.193, 17.898], [-7.637, 7.865, 19.769], [-2.984, 7.229, 19.793], [-2.307, 2.522, 19.734], [-5.63, 9.865, 19.821], [-4.99, 5.236, 19.768], [-0.295, 4.525, 19.719]]}, "structure_relaxed_in_r2scan": {"lattice_angstrom": [[4.013, 4.013, 0.0], [-8.027, 8.027, 0.0], [-4.346, 0.777, 35.851]], "species": ["Sc", "P", "Sc", "P", "Sc", "P", "Sc", "Sc", "Sc", "Ge", "Ge", "Ge", "Ge", "Sc", "Ge", "Ge", "Ge", "Ge", "Ge", "Ge", "Ge", "Ge", "Ge", "Ge", "Ge", "Ge", "Ge", "Ge", "Ge", "Ge", "Ge", "Ge", "Ge", "Ge", "Ge", "Ge", "Ge", "Ge", "Ge", "Ge", "Ge", "Ge", "Ge", "Ge", "Ge", "Ge", "Ge", "Ge", "Ge", "Ge", "Ge", "Ge", "Ge", "Ge", "Ge", "Ge", "Ge", "Ge", "Ge", "Ge", "Ge", "Ge", "Ge", "Ge", "Ge", "Ge", "Ge", "Ge", "Ge", "Ge", "Ge", "Ge", "Ge", "Ge", "Sc", "Sc", "P", "Sc", "P", "P", "Sc", "Sc", "P", "Sc", "P", "Sc", "Sc", "P", "Sc", "P", "Sc", "P", "Sc", "P", "Sc", "P", "Sc", "P", "Sc", "P", "Sc", "P", "Sc", "P", "Sc", "P"], "cartesian_positions_angstrom": [[2.694, 5.088, -14.309], [-4.662, 8.396, -14.319], [-2.664, 10.47, -14.327], [0.646, 3.155, -14.259], [0.088, 7.792, -14.179], [-1.945, 5.816, -14.159], [-6.001, 9.787, -12.651], [-3.382, 7.115, -12.398], [-0.598, 4.538, -12.366], [3.994, 3.862, -12.318], [-1.384, 9.176, -12.226], [1.578, 6.409, -12.15], [-3.752, 9.731, -11.217], [0.123, 7.843, -10.383], [-1.93, 5.94, -10.121], [1.208, 2.049, -10.056], [-1.389, 2.03, -9.867], [-5.831, 6.004, -9.822], [1.975, 3.962, -8.611], [-6.075, 8.158, -8.589], [-2.033, 7.906, -8.494], [-1.89, 4.06, -8.442], [3.981, 3.939, -7.137], [-4.078, 8.067, -7.12], [0.016, 8.002, -7.09], [0.094, 4.067, -7.035], [0.001, 1.978, -5.711], [0.01, 6.04, -5.632], [-4.032, 6.031, -5.708], [-4.008, 10.03, -5.659], [-2.007, 10.033, -4.257], [2.007, 2.007, -4.257], [2.007, 6.02, -4.257], [-2.007, 6.02, -4.257], [-6.02, 8.027, -2.838], [2.007, 4.013, -2.838], [-2.007, 4.013, -2.838], [-2.007, 8.027, -2.838], [0.0, 8.027, -1.419], [-4.013, 8.027, -1.419], [4.013, 4.013, -1.419], [0.0, 4.013, -1.419], [-4.013, 6.02, 0.0], [-4.013, 10.033, 0.0], [0.0, 2.007, 0.0], [0.0, 6.02, 0.0], [2.007, 6.02, 1.419], [-2.007, 6.02, 1.419], [-2.007, 10.033, 1.419], [2.007, 2.007, 1.419], [-2.007, 4.013, 2.838], [-2.007, 8.027, 2.838], [-6.02, 8.027, 2.838], [2.007, 4.013, 2.838], [4.013, 4.013, 4.257], [0.0, 4.013, 4.257], [0.0, 8.027, 4.257], [-4.013, 8.027, 4.257], [0.008, 2.016, 5.708], [-0.063, 6.027, 5.668], [-3.978, 5.978, 5.656], [-4.014, 10.047, 5.68], [2.035, 2.005, 7.162], [1.935, 5.973, 7.043], [-1.962, 9.951, 7.036], [-2.023, 6.073, 7.171], [-5.421, 7.925, 8.309], [-2.072, 3.938, 8.484], [2.023, 4.074, 8.595], [-2.336, 8.114, 8.677], [-0.014, 3.415, 9.871], [-0.523, 0.947, 10.332], [-3.871, 4.001, 10.169], [-6.7, 7.057, 10.273], [-1.794, 6.009, 10.442], [-4.332, 8.714, 10.664], [-0.304, 4.476, 12.065], [-2.34, 2.508, 12.241], [-2.962, 7.309, 12.342], [-5.614, 9.975, 12.44], [-4.962, 5.354, 12.328], [-7.624, 7.928, 12.626], [-1.024, 1.275, 14.205], [1.038, 3.225, 14.163], [-3.65, 3.888, 14.096], [-1.661, 5.892, 14.142], [-4.297, 8.615, 14.244], [-6.265, 6.559, 14.269], [-4.956, 5.208, 16.057], [-0.316, 4.578, 15.998], [-7.665, 7.925, 16.097], [-2.956, 7.221, 16.034], [-2.335, 2.574, 16.025], [-5.659, 9.927, 16.078], [-4.309, 8.574, 17.919], [-3.651, 3.9, 17.904], [1.035, 3.223, 17.885], [-6.315, 6.56, 17.905], [-1.643, 5.906, 17.89], [-0.975, 1.227, 17.895], [-7.636, 7.895, 19.753], [-2.99, 7.254, 19.781], [-2.323, 2.55, 19.717], [-5.632, 9.889, 19.795], [-4.991, 5.254, 19.758], [-0.306, 4.56, 19.713]]}}, {"contact_face": "(110)", "contact_strains_percent": [1.2, -4.5], "area_angstrom2": 96.6, "formula": "Ge103P29Sc35", "electron_barrier_eV": 0.69, "hole_barrier_eV": -0.04, "interface_energy_J_per_m2": 1.18, "k_mesh": [4, 4, 1], "largest_force_eV_per_angstrom": 0.087, "relaxation_settled": true, "thickest_mixed_layer_angstrom": 0.1, "contact_atoms": 64, "contact_atoms_over_3.6_angstrom_from_the_semiconductors": 39, "structure_from_the_learned_potential": {"lattice_angstrom": [[4.013, 8.027, 0.0], [-8.027, 8.027, 0.0], [-1.582, -2.353, 36.841]], "species": ["Sc", "Sc", "Sc", "P", "P", "Sc", "Sc", "P", "P", "P", "P", "Sc", "Sc", "Sc", "Sc", "Sc", "P", "Ge", "Ge", "Ge", "Ge", "Ge", "Ge", "Ge", "Ge", "Ge", "Ge", "Ge", "Ge", "Ge", "Ge", "Ge", "Ge", "Ge", "Ge", "Ge", "Ge", "Ge", "Ge", "Ge", "Ge", "Ge", "Ge", "Ge", "Ge", "Ge", "Ge", "Ge", "Ge", "Ge", "Ge", "Ge", "Ge", "Ge", "Ge", "Ge", "Ge", "Ge", "Ge", "Ge", "Ge", "Ge", "Ge", "Ge", "Ge", "Ge", "Ge", "Ge", "Ge", "Ge", "Ge", "Ge", "Ge", "Ge", "Ge", "Ge", "Ge", "Ge", "Ge", "Ge", "Ge", "Ge", "Ge", "Ge", "Ge", "Ge", "Ge", "Ge", "Ge", "Ge", "Ge", "Ge", "Ge", "Ge", "Ge", "Ge", "Ge", "Ge", "Ge", "Ge", "Ge", "Ge", "Ge", "Ge", "Ge", "Ge", "Ge", "Ge", "Ge", "Ge", "Ge", "Ge", "Ge", "Ge", "Ge", "Ge", "Ge", "Ge", "Ge", "P", "Ge", "Sc", "Sc", "Sc", "P", "Sc", "Sc", "P", "P", "Sc", "P", "Sc", "P", "P", "Sc", "Sc", "Sc", "Sc", "P", "Sc", "P", "Sc", "P", "Sc", "P", "Sc", "P", "Sc", "P", "Sc", "P", "Sc", "P", "Sc", "P", "Sc", "P", "Sc", "P", "Sc", "P", "Sc", "P", "Sc", "P", "Sc", "P"], "cartesian_positions_angstrom": [[-3.052, 3.938, -14.598], [0.093, 5.525, -14.568], [-2.382, 10.314, -14.561], [-3.586, 12.699, -14.556], [-4.262, 6.34, -14.56], [3.268, 7.09, -14.465], [-5.552, 8.651, -14.459], [-1.13, 7.951, -14.496], [2.157, 9.558, -14.451], [1.317, 3.044, -14.431], [-0.718, 11.141, -12.894], [-1.889, 13.495, -12.835], [0.467, 8.926, -12.716], [-2.698, 7.049, -12.641], [-5.153, 11.978, -12.588], [-0.18, 2.165, -12.494], [-7.178, 7.811, -12.483], [1.186, 6.282, -12.211], [-0.986, 4.85, -12.123], [-3.852, 9.609, -11.805], [-3.851, 13.984, -11.083], [-4.062, 5.494, -10.807], [-0.083, 11.02, -10.687], [-6.085, 9.994, -10.467], [-1.812, 2.024, -10.205], [-2.214, 10.05, -9.944], [-1.838, 5.917, -9.95], [2.043, 6.101, -9.927], [-1.998, 14.024, -9.526], [-5.983, 11.936, -8.713], [-5.996, 8.24, -8.608], [2.001, 8.161, -8.587], [-1.923, 8.025, -8.568], [-1.906, 3.904, -8.527], [-2.163, 11.94, -8.301], [-3.986, 8.044, -7.158], [0.01, 0.076, -7.156], [0.098, 3.987, -7.147], [0.042, 8.042, -7.099], [0.018, 11.989, -7.111], [-4.17, 12.044, -7.012], [0.01, 2.029, -5.676], [0.018, 6.002, -5.708], [0.008, 10.025, -5.658], [-4.018, 6.014, -5.717], [-4.024, 10.014, -5.662], [-4.026, 14.106, -5.692], [-6.02, 6.02, -4.257], [-6.02, 10.033, -4.257], [2.007, 6.02, -4.257], [-2.007, 2.007, -4.257], [-2.007, 6.02, -4.257], [-2.007, 10.033, -4.257], [-6.02, 8.027, -2.838], [-6.02, 12.04, -2.838], [2.007, 8.027, -2.838], [-2.007, 4.013, -2.838], [-2.007, 8.027, -2.838], [-2.007, 12.04, -2.838], [-4.013, 4.013, -1.419], [-4.013, 8.027, -1.419], [-4.013, 12.04, -1.419], [-8.027, 8.027, -1.419], [0.0, 4.013, -1.419], [0.0, 8.027, -1.419], [-4.013, 6.02, 0.0], [-4.013, 10.033, 0.0], [-4.013, 14.047, 0.0], [0.0, 2.007, 0.0], [0.0, 6.02, 0.0], [0.0, 10.033, 0.0], [-2.007, 2.007, 1.419], [-2.007, 6.02, 1.419], [-2.007, 10.033, 1.419], [-6.02, 6.02, 1.419], [-6.02, 10.033, 1.419], [2.007, 6.02, 1.419], [-2.007, 4.013, 2.838], [-2.007, 8.027, 2.838], [-2.007, 12.04, 2.838], [-6.02, 8.027, 2.838], [-6.02, 12.04, 2.838], [2.007, 8.027, 2.838], [-8.027, 8.027, 4.257], [0.0, 4.013, 4.257], [0.0, 8.027, 4.257], [-4.013, 4.013, 4.257], [-4.013, 8.027, 4.257], [-4.013, 12.04, 4.257], [-0.024, 2.023, 5.704], [0.031, 6.006, 5.718], [0.049, 10.035, 5.638], [-4.005, 6.02, 5.701], [-4.0, 10.031, 5.676], [-4.108, 14.04, 5.673], [-2.092, 14.062, 7.009], [-1.932, 10.012, 7.02], [-6.016, 10.11, 7.091], [-1.966, 5.932, 7.142], [1.966, 10.003, 7.157], [1.992, 6.045, 7.258], [-6.218, 8.05, 8.405], [-2.008, 12.043, 8.378], [-1.823, 8.009, 8.44], [-2.03, 3.93, 8.66], [-5.989, 12.031, 8.701], [1.964, 8.08, 8.732], [-4.033, 8.082, 9.431], [-4.158, 4.216, 9.944], [-3.835, 11.991, 9.982], [0.006, 3.301, 10.023], [0.003, 0.606, 10.106], [-0.06, 7.838, 10.232], [-4.42, 9.758, 11.081], [-3.567, 6.536, 11.202], [-0.482, 10.096, 11.217], [-3.416, 14.283, 11.208], [-0.291, 3.896, 12.393], [-2.382, 8.944, 12.496], [-5.519, 6.997, 12.587], [1.458, 10.412, 12.648], [-6.738, 9.534, 12.739], [-1.183, 6.469, 12.734], [2.19, 7.84, 12.775], [-4.893, 13.52, 12.831], [-4.18, 4.615, 12.941], [-3.558, 11.334, 12.977], [0.485, 7.193, 14.592], [-0.251, 0.678, 14.646], [-0.635, 9.621, 14.639], [-5.178, 10.371, 14.679], [-3.094, 14.352, 14.707], [-2.674, 5.621, 14.714], [-1.863, 11.983, 14.743], [1.653, 4.755, 14.735], [-3.926, 7.993, 14.744], [-1.447, 3.153, 14.857], [-4.27, 4.774, 16.631], [0.137, 3.976, 16.654], [-6.725, 9.55, 16.606], [-2.281, 8.794, 16.563], [-1.071, 6.402, 16.597], [-4.722, 13.575, 16.595], [-3.521, 11.17, 16.616], [0.909, 10.362, 16.616], [2.117, 7.957, 16.573], [-5.506, 7.161, 16.607], [-3.898, 7.978, 18.511], [0.531, 7.175, 18.52], [1.736, 4.773, 18.55], [-1.895, 11.983, 18.503], [-0.696, 9.57, 18.509], [-0.306, 0.73, 18.5], [-3.117, 14.376, 18.516], [-2.662, 5.586, 18.514], [-1.48, 3.157, 18.514], [-5.121, 10.367, 18.516], [-3.507, 11.177, 20.401], [0.948, 10.385, 20.395], [2.144, 7.968, 20.438], [-5.551, 7.144, 20.43], [-4.278, 4.79, 20.386], [0.117, 3.965, 20.442], [-6.741, 9.547, 20.413], [-2.296, 8.779, 20.426], [-1.069, 6.378, 20.436], [-4.707, 13.578, 20.485]]}, "structure_relaxed_in_r2scan": {"lattice_angstrom": [[4.013, 8.027, 0.0], [-8.027, 8.027, 0.0], [-1.559, -2.358, 36.817]], "species": ["Sc", "Sc", "Sc", "P", "P", "Sc", "Sc", "P", "P", "P", "P", "Sc", "Sc", "Sc", "Sc", "Sc", "P", "Ge", "Ge", "Ge", "Ge", "Ge", "Ge", "Ge", "Ge", "Ge", "Ge", "Ge", "Ge", "Ge", "Ge", "Ge", "Ge", "Ge", "Ge", "Ge", "Ge", "Ge", "Ge", "Ge", "Ge", "Ge", "Ge", "Ge", "Ge", "Ge", "Ge", "Ge", "Ge", "Ge", "Ge", "Ge", "Ge", "Ge", "Ge", "Ge", "Ge", "Ge", "Ge", "Ge", "Ge", "Ge", "Ge", "Ge", "Ge", "Ge", "Ge", "Ge", "Ge", "Ge", "Ge", "Ge", "Ge", "Ge", "Ge", "Ge", "Ge", "Ge", "Ge", "Ge", "Ge", "Ge", "Ge", "Ge", "Ge", "Ge", "Ge", "Ge", "Ge", "Ge", "Ge", "Ge", "Ge", "Ge", "Ge", "Ge", "Ge", "Ge", "Ge", "Ge", "Ge", "Ge", "Ge", "Ge", "Ge", "Ge", "Ge", "Ge", "Ge", "Ge", "Ge", "Ge", "Ge", "Ge", "Ge", "Ge", "Ge", "Ge", "Ge", "P", "Ge", "Sc", "Sc", "Sc", "P", "Sc", "Sc", "P", "P", "Sc", "P", "Sc", "P", "P", "Sc", "Sc", "Sc", "Sc", "P", "Sc", "P", "Sc", "P", "Sc", "P", "Sc", "P", "Sc", "P", "Sc", "P", "Sc", "P", "Sc", "P", "Sc", "P", "Sc", "P", "Sc", "P", "Sc", "P", "Sc", "P", "Sc", "P"], "cartesian_positions_angstrom": [[-3.106, 3.931, -14.632], [0.076, 5.535, -14.544], [-2.39, 10.335, -14.578], [-3.604, 12.702, -14.528], [-4.296, 6.343, -14.557], [3.261, 7.094, -14.468], [-5.593, 8.648, -14.491], [-1.162, 7.942, -14.484], [2.131, 9.576, -14.424], [1.286, 3.063, -14.387], [-0.742, 11.157, -12.866], [-1.904, 13.512, -12.821], [0.411, 8.932, -12.749], [-2.753, 7.037, -12.654], [-5.157, 11.985, -12.566], [-0.195, 2.141, -12.464], [-7.169, 7.819, -12.493], [1.258, 6.348, -12.212], [-0.881, 4.91, -12.017], [-3.837, 9.595, -11.793], [-3.872, 14.011, -11.088], [-4.038, 5.441, -10.819], [-0.065, 10.961, -10.665], [-6.096, 9.998, -10.42], [-1.797, 2.034, -10.149], [-2.212, 10.061, -9.927], [-1.843, 5.904, -9.896], [2.051, 6.128, -9.889], [-1.986, 14.011, -9.556], [-5.99, 11.937, -8.697], [-5.994, 8.215, -8.604], [2.001, 8.175, -8.536], [-1.926, 8.04, -8.559], [-1.933, 3.905, -8.476], [-2.163, 11.946, -8.294], [-3.991, 8.033, -7.162], [0.019, 0.062, -7.141], [0.089, 3.986, -7.126], [0.035, 8.043, -7.083], [0.009, 11.992, -7.09], [-4.17, 12.054, -7.005], [0.014, 2.018, -5.668], [0.016, 6.006, -5.697], [0.003, 10.025, -5.649], [-4.021, 6.02, -5.708], [-4.019, 10.011, -5.668], [-4.024, 14.101, -5.679], [-6.02, 6.02, -4.257], [-6.02, 10.033, -4.257], [2.007, 6.02, -4.257], [-2.007, 2.007, -4.257], [-2.007, 6.02, -4.257], [-2.007, 10.033, -4.257], [-6.02, 8.027, -2.838], [-6.02, 12.04, -2.838], [2.007, 8.027, -2.838], [-2.007, 4.013, -2.838], [-2.007, 8.027, -2.838], [-2.007, 12.04, -2.838], [-4.013, 4.013, -1.419], [-4.013, 8.027, -1.419], [-4.013, 12.04, -1.419], [-8.027, 8.027, -1.419], [0.0, 4.013, -1.419], [0.0, 8.027, -1.419], [-4.013, 6.02, 0.0], [-4.013, 10.033, 0.0], [-4.013, 14.047, 0.0], [0.0, 2.007, 0.0], [0.0, 6.02, 0.0], [0.0, 10.033, 0.0], [-2.007, 2.007, 1.419], [-2.007, 6.02, 1.419], [-2.007, 10.033, 1.419], [-6.02, 6.02, 1.419], [-6.02, 10.033, 1.419], [2.007, 6.02, 1.419], [-2.007, 4.013, 2.838], [-2.007, 8.027, 2.838], [-2.007, 12.04, 2.838], [-6.02, 8.027, 2.838], [-6.02, 12.04, 2.838], [2.007, 8.027, 2.838], [-8.027, 8.027, 4.257], [0.0, 4.013, 4.257], [0.0, 8.027, 4.257], [-4.013, 4.013, 4.257], [-4.013, 8.027, 4.257], [-4.013, 12.04, 4.257], [-0.021, 2.027, 5.708], [0.033, 6.008, 5.709], [0.041, 10.037, 5.63], [-4.014, 6.023, 5.693], [-4.008, 10.028, 5.673], [-4.096, 14.038, 5.664], [-2.09, 14.065, 7.011], [-1.94, 10.021, 7.004], [-6.01, 10.102, 7.1], [-1.976, 5.949, 7.112], [1.962, 10.015, 7.139], [2.007, 6.044, 7.235], [-6.221, 8.046, 8.42], [-1.996, 12.045, 8.37], [-1.836, 8.019, 8.405], [-2.012, 3.952, 8.636], [-5.987, 12.04, 8.69], [1.974, 8.078, 8.688], [-4.027, 8.05, 9.432], [-4.15, 4.194, 9.929], [-3.824, 11.948, 9.964], [0.013, 3.298, 9.994], [-0.007, 0.633, 10.106], [-0.056, 7.783, 10.159], [-4.399, 9.74, 11.088], [-3.552, 6.465, 11.161], [-0.384, 10.044, 11.139], [-3.441, 14.249, 11.144], [-0.352, 3.886, 12.354], [-2.328, 9.015, 12.456], [-5.55, 6.957, 12.526], [1.446, 10.407, 12.671], [-6.722, 9.52, 12.747], [-1.189, 6.479, 12.738], [2.204, 7.849, 12.783], [-4.895, 13.534, 12.823], [-4.205, 4.607, 12.966], [-3.6, 11.358, 13.008], [0.482, 7.202, 14.575], [-0.25, 0.685, 14.634], [-0.654, 9.62, 14.715], [-5.181, 10.357, 14.677], [-3.099, 14.354, 14.716], [-2.68, 5.626, 14.694], [-1.875, 11.978, 14.745], [1.661, 4.759, 14.743], [-3.919, 7.991, 14.742], [-1.451, 3.159, 14.859], [-4.281, 4.777, 16.647], [0.13, 3.979, 16.638], [-6.733, 9.554, 16.611], [-2.297, 8.79, 16.568], [-1.072, 6.398, 16.604], [-4.731, 13.577, 16.585], [-3.526, 11.175, 16.641], [0.92, 10.372, 16.615], [2.122, 7.959, 16.598], [-5.508, 7.163, 16.588], [-3.914, 7.973, 18.496], [0.53, 7.18, 18.512], [1.728, 4.766, 18.535], [-1.899, 11.985, 18.496], [-0.694, 9.577, 18.501], [-0.302, 0.731, 18.506], [-3.117, 14.377, 18.502], [-2.668, 5.59, 18.513], [-1.477, 3.164, 18.51], [-5.132, 10.367, 18.512], [-3.52, 11.171, 20.379], [0.957, 10.384, 20.399], [2.138, 7.975, 20.419], [-5.554, 7.145, 20.427], [-4.287, 4.79, 20.373], [0.111, 3.973, 20.442], [-6.735, 9.548, 20.412], [-2.302, 8.78, 20.402], [-1.069, 6.376, 20.407], [-4.715, 13.578, 20.459]]}}, {"contact_face": "(100)", "contact_strains_percent": [6.7, 6.7], "area_angstrom2": 64.4, "formula": "Ge64P23Sc26", "electron_barrier_eV": 0.37, "hole_barrier_eV": 0.28, "interface_energy_J_per_m2": 0.88, "rough_electron_barriers_at_the_semiconductors_upper_and_lower_faces_from_the_field_in_its_middle_eV": [0.65, 0.09], "depth_of_the_deepest_atom_whose_bonding_differs_from_the_bulks_angstrom": 4.3, "k_mesh": [4, 4, 1], "largest_force_eV_per_angstrom": 0.042, "relaxation_settled": true, "thickest_mixed_layer_angstrom": 2.1, "contact_atoms": 49, "contact_atoms_over_3.6_angstrom_from_the_semiconductors": 35, "structure_from_the_learned_potential": {"lattice_angstrom": [[8.027, 0.0, 0.0], [0.0, 8.027, 0.0], [-4.012, 3.864, 38.809]], "species": ["Sc", "P", "P", "P", "P", "Sc", "Sc", "Sc", "P", "Sc", "Sc", "Sc", "Sc", "P", "P", "P", "Ge", "Ge", "Sc", "Ge", "Ge", "Ge", "Ge", "Ge", "Ge", "Ge", "Ge", "Ge", "Ge", "Ge", "Ge", "Ge", "Ge", "Ge", "Ge", "Ge", "Ge", "Ge", "Ge", "Ge", "Ge", "Ge", "Ge", "Ge", "Ge", "Ge", "Ge", "Ge", "Ge", "Ge", "Ge", "Ge", "Ge", "Ge", "Ge", "Ge", "Ge", "Ge", "Ge", "Ge", "Ge", "Ge", "Ge", "Ge", "Ge", "Ge", "Ge", "Ge", "Ge", "Ge", "Ge", "Ge", "Ge", "Ge", "Ge", "Ge", "Ge", "Ge", "Ge", "Sc", "Ge", "Ge", "P", "P", "Sc", "Sc", "P", "Sc", "Sc", "Sc", "Sc", "Sc", "P", "P", "P", "P", "Sc", "Sc", "P", "Sc", "P", "Sc", "P", "Sc", "P", "Sc", "P", "Sc", "P", "Sc", "P", "Sc", "P"], "cartesian_positions_angstrom": [[8.024, 6.034, -14.124], [2.003, 3.999, -14.058], [6.017, 4.001, -14.06], [2.003, 0.043, -14.05], [6.017, 0.042, -14.063], [4.014, 6.036, -14.081], [4.018, 2.024, -14.037], [8.024, 2.023, -14.038], [8.025, 6.032, -11.542], [2.054, 4.238, -11.522], [2.053, 7.824, -11.517], [5.97, 4.238, -11.522], [5.974, 7.828, -11.526], [4.015, 6.033, -11.438], [4.02, 2.021, -11.251], [8.029, 2.021, -11.241], [1.999, 2.017, -9.688], [6.069, 2.013, -9.681], [8.03, 6.028, -9.022], [5.973, 4.27, -8.604], [5.97, 7.778, -8.602], [2.063, 4.271, -8.6], [2.063, 7.785, -8.598], [8.031, 3.962, -7.11], [8.031, 0.061, -7.106], [4.019, 4.051, -7.126], [4.018, 8.0, -7.124], [4.014, 6.024, -5.667], [4.014, 2.013, -5.717], [0.003, 6.023, -5.681], [0.001, 2.013, -5.653], [6.02, 2.007, -4.257], [6.02, 6.02, -4.257], [2.007, 2.007, -4.257], [2.007, 6.02, -4.257], [6.02, 4.013, -2.838], [6.02, 8.027, -2.838], [2.007, 4.013, -2.838], [2.007, 8.027, -2.838], [0.0, 0.0, -1.419], [0.0, 4.013, -1.419], [4.013, 0.0, -1.419], [4.013, 4.013, -1.419], [0.0, 2.007, 0.0], [0.0, 6.02, 0.0], [4.013, 2.007, 0.0], [4.013, 6.02, 0.0], [2.007, 6.02, 1.419], [2.007, 2.007, 1.419], [6.02, 6.02, 1.419], [6.02, 2.007, 1.419], [2.007, 8.027, 2.838], [2.007, 4.013, 2.838], [6.02, 8.027, 2.838], [6.02, 4.013, 2.838], [4.013, 4.013, 4.257], [4.013, 0.0, 4.257], [8.027, 4.013, 4.257], [8.027, 0.0, 4.257], [4.014, 6.021, 5.681], [3.982, 2.004, 5.686], [8.017, 6.021, 5.68], [8.051, 2.005, 5.685], [6.016, 2.0, 7.04], [6.015, 6.017, 7.1], [2.0, 6.039, 7.105], [2.001, 1.968, 7.185], [6.012, 0.031, 8.465], [6.012, 3.973, 8.47], [1.997, 4.05, 8.545], [1.999, 7.966, 8.642], [4.013, 4.082, 9.944], [8.007, 4.084, 9.947], [4.086, 8.001, 9.982], [7.936, 8.001, 9.984], [4.162, 1.971, 11.384], [7.853, 1.971, 11.389], [7.421, 6.116, 11.464], [4.594, 6.117, 11.462], [6.006, 3.877, 11.927], [1.996, 1.971, 12.557], [1.997, 7.938, 14.085], [1.998, 3.853, 14.143], [6.014, 7.884, 14.3], [7.96, 5.936, 14.306], [4.064, 5.94, 14.308], [6.01, 3.909, 14.423], [4.176, 1.828, 14.408], [7.848, 1.827, 14.412], [2.001, 3.831, 16.854], [2.002, 7.937, 16.911], [6.015, 7.866, 16.922], [0.024, 5.881, 16.901], [3.974, 5.882, 16.903], [8.014, 1.877, 16.96], [4.01, 1.877, 16.956], [6.016, 3.901, 16.991], [8.036, 5.886, 19.525], [6.015, 7.88, 19.537], [8.028, 1.875, 19.545], [6.015, 3.894, 19.566], [3.999, 5.885, 19.526], [2.001, 7.892, 19.52], [4.006, 1.876, 19.536], [2.001, 3.883, 19.509], [6.021, 3.894, 22.146], [4.007, 5.886, 22.167], [6.021, 7.879, 22.13], [4.009, 1.872, 22.132], [2.005, 3.89, 22.117], [8.028, 5.886, 22.165], [2.004, 7.882, 22.125], [8.024, 1.872, 22.151]]}, "structure_relaxed_in_r2scan": {"lattice_angstrom": [[8.027, 0.0, 0.0], [0.0, 8.027, 0.0], [-4.018, 3.871, 38.791]], "species": ["Sc", "P", "P", "P", "P", "Sc", "Sc", "Sc", "P", "Sc", "Sc", "Sc", "Sc", "P", "P", "P", "Ge", "Ge", "Sc", "Ge", "Ge", "Ge", "Ge", "Ge", "Ge", "Ge", "Ge", "Ge", "Ge", "Ge", "Ge", "Ge", "Ge", "Ge", "Ge", "Ge", "Ge", "Ge", "Ge", "Ge", "Ge", "Ge", "Ge", "Ge", "Ge", "Ge", "Ge", "Ge", "Ge", "Ge", "Ge", "Ge", "Ge", "Ge", "Ge", "Ge", "Ge", "Ge", "Ge", "Ge", "Ge", "Ge", "Ge", "Ge", "Ge", "Ge", "Ge", "Ge", "Ge", "Ge", "Ge", "Ge", "Ge", "Ge", "Ge", "Ge", "Ge", "Ge", "Ge", "Sc", "Ge", "Ge", "P", "P", "Sc", "Sc", "P", "Sc", "Sc", "Sc", "Sc", "Sc", "P", "P", "P", "P", "Sc", "Sc", "P", "Sc", "P", "Sc", "P", "Sc", "P", "Sc", "P", "Sc", "P", "Sc", "P", "Sc", "P"], "cartesian_positions_angstrom": [[8.025, 6.032, -14.129], [2.003, 4.008, -14.051], [6.024, 4.01, -14.055], [2.003, 0.028, -14.045], [6.024, 0.026, -14.058], [4.015, 6.032, -14.099], [4.013, 2.018, -14.042], [8.025, 2.018, -14.047], [8.028, 6.029, -11.53], [2.075, 4.243, -11.536], [2.075, 7.816, -11.533], [5.957, 4.241, -11.54], [5.957, 7.818, -11.542], [4.016, 6.029, -11.429], [4.02, 2.016, -11.268], [8.023, 2.016, -11.242], [1.966, 2.014, -9.677], [6.069, 2.015, -9.674], [8.028, 6.027, -9.043], [5.972, 4.264, -8.592], [5.972, 7.788, -8.594], [2.057, 4.262, -8.592], [2.056, 7.789, -8.592], [8.028, 3.959, -7.101], [8.027, 0.064, -7.101], [4.014, 4.036, -7.117], [4.015, 8.012, -7.117], [4.013, 6.023, -5.67], [4.014, 2.01, -5.708], [-0.0, 6.024, -5.687], [-0.0, 2.011, -5.646], [6.02, 2.007, -4.257], [6.02, 6.02, -4.257], [2.007, 2.007, -4.257], [2.007, 6.02, -4.257], [6.02, 4.013, -2.838], [6.02, 8.027, -2.838], [2.007, 4.013, -2.838], [2.007, 8.027, -2.838], [0.0, 0.0, -1.419], [0.0, 4.013, -1.419], [4.013, 0.0, -1.419], [4.013, 4.013, -1.419], [0.0, 2.007, 0.0], [0.0, 6.02, 0.0], [4.013, 2.007, 0.0], [4.013, 6.02, 0.0], [2.007, 6.02, 1.419], [2.007, 2.007, 1.419], [6.02, 6.02, 1.419], [6.02, 2.007, 1.419], [2.007, 8.027, 2.838], [2.007, 4.013, 2.838], [6.02, 8.027, 2.838], [6.02, 4.013, 2.838], [4.013, 4.013, 4.257], [4.013, 0.0, 4.257], [8.027, 4.013, 4.257], [8.027, 0.0, 4.257], [4.018, 6.021, 5.687], [3.98, 2.006, 5.685], [8.017, 6.021, 5.687], [8.054, 2.006, 5.685], [6.017, 2.003, 7.034], [6.016, 6.019, 7.121], [2.004, 6.045, 7.11], [2.003, 1.983, 7.191], [6.016, 0.041, 8.478], [6.015, 3.965, 8.482], [2.001, 4.06, 8.56], [2.001, 7.978, 8.635], [4.02, 4.079, 9.95], [8.008, 4.079, 9.952], [4.08, 8.007, 9.984], [7.949, 8.007, 9.986], [4.17, 1.975, 11.407], [7.856, 1.975, 11.408], [7.418, 6.116, 11.464], [4.608, 6.115, 11.462], [6.013, 3.862, 11.944], [2.0, 2.002, 12.563], [1.998, 7.936, 14.087], [1.998, 3.866, 14.154], [6.012, 7.895, 14.299], [7.958, 5.943, 14.31], [4.066, 5.944, 14.309], [6.012, 3.9, 14.414], [4.18, 1.827, 14.414], [7.846, 1.825, 14.414], [2.0, 3.85, 16.871], [2.0, 7.935, 16.922], [6.013, 7.87, 16.929], [0.023, 5.886, 16.897], [3.977, 5.886, 16.899], [8.01, 1.884, 16.952], [4.016, 1.884, 16.947], [6.014, 3.902, 16.993], [8.027, 5.887, 19.53], [6.015, 7.886, 19.529], [8.027, 1.879, 19.534], [6.015, 3.893, 19.556], [4.002, 5.888, 19.527], [2.001, 7.896, 19.514], [4.002, 1.879, 19.53], [2.001, 3.884, 19.505], [6.016, 3.892, 22.132], [4.005, 5.89, 22.156], [6.016, 7.888, 22.117], [4.01, 1.875, 22.118], [2.002, 3.891, 22.104], [8.026, 5.89, 22.154], [2.002, 7.89, 22.114], [8.021, 1.875, 22.138]]}}], "notes_on_the_results": {"notes": ["at electron barriers under 0.28 eV the Fermi level is inside r²SCAN's own conduction band, whose electrons may hold the barrier up", "at hole barriers under 0.02 eV the Fermi level is inside r²SCAN's own valence band, whose holes may hold the barrier up", "in 2 of its 3 cells the two crystals have mixed, so the interface isn't abrupt: the barrier there is that of the mixed layer found, and not of the contact's own crystal and face, and the interface energy includes the heat of that reaction, as far as this thin cell and short search let it go", "the search could add or remove atoms at the chemical potentials given, as if from a reservoir, and the interface energy includes what that gained; had the two crystals been their only source, with pure elements left over, the same cells would give 1.92 J/m², or less if those elements reacted in turn"]}, "run_times": ["structure search with the learned potential PET-MAD, 5 runs (106 to 167 atoms): 459 to 945 s each on 16 vCPUs (AMD EPYC).", "r²SCAN relaxation in our DFT code, 3 runs (106 to 167 atoms): 73 to 314 s each on 16 vCPUs (AMD EPYC, Intel Xeon).", "r²SCAN single point in our DFT code (106 atoms): 196 s on 16 vCPUs (AMD EPYC).", "r²SCAN single point in our DFT code (167 atoms): 155 s on 60 vCPUs (AMD EPYC).", "r²SCAN single point in our DFT code (113 atoms): 216 s on 16 vCPUs (AMD EPYC)."]}